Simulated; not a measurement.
{"formula": "YAuOTe", "space_group": "P4/nmm", "property": "spin–orbit splittings at the band edges", "method": {"name": "r²SCAN with spin–orbit coupling", "program": "dft", "known_error": "In our tests on 11 semiconductors with no atom heavier than tellurium, r²SCAN's split-off energies were typically 5% under the measured ones (in Carrier and Wei, arXiv:cond-mat/0403409), while its gaps are usually too narrow, and its spin splittings have had only one test against measurement (Sakano et al., arXiv:1205.3005)."}, "notes": ["The bands, and so the gap, were made self-consistent with spin–orbit coupling, with no atom moved.", "The crystal has an inversion, which with time reversal keeps every level twofold, so no band's spins are split.", "Coordinates of k are in the reciprocal axes of the conventional cell.", "The remaining notes are on the crystal's structure and ground state.", "With spin–orbit coupling a gap in r²SCAN is usually too narrow, so it needn't be nearer the real one than the gap without."], "caution": "The crystal's structure or ground state is in some doubt; see the notes after the results.", "structure": {"origin_choice": 2, "cell": {"a": 4.007, "c": 10.123}, "sites": [["Y", "2c", 0.25, 0.25, 0.3946], ["Au", "2a", 0.75, 0.25, 0], ["O", "2b", 0.75, 0.25, 0.5], ["Te", "2c", 0.25, 0.25, 0.7872]], "relaxed_in": "r²SCAN", "starting_structure": "a calculated one from the Open Quantum Materials Database"}, "values": {"r²SCAN_gap_without_the_coupling_eV": 1.0, "r²SCAN_gap_with_the_coupling_eV": 0.84, "valence_top_at": "Γ", "conduction_bottom_at": "near k = (0.42, 0, 0.5)", "valence_spin_splitting_meV": 0, "valence_spin_splitting_coefficient_α_eV_Å": 0, "conduction_spin_splitting_meV": 0, "conduction_spin_splitting_coefficient_α_eV_Å": 0}, "ground_state": {"method": "r²SCAN", "program": "dft", "energy_above_hull_meV_per_atom": 137, "magnetic_order": "none"}, "notes_on_the_results": {"notes": ["Without the coupling, neither edge is a threefold level that lies clear of the other bands, so no split-off energy is given.", "The remaining notes are on the crystal's structure and ground state.", "Without spin–orbit coupling, a narrow gap in r²SCAN of a compound of Sb, Te, Hg or Tl can be too wide as well as too narrow."]}, "run_times": {"this_property": ["r²SCAN+SOC single point with band energies (8 atoms, 64 k-points, with a search for the band edges over many further k-points): 7 s on 16 vCPUs (AMD EPYC)."]}}